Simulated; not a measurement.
{"formula": "GdNi5", "space_group": "P6/mmm", "property": "phonon-limited electrical resistivity", "method": {"name": "An attempt at harmonic phonons and their coupling to each spin's electrons by linear response in PBEsol, without spin–orbit coupling, and then at the Boltzmann equation with the spins held as they came out, whose result our own script scales to the converged plasma energies", "program": "dft"}, "notes": ["Magnons and disorder of the spins are left out. They add to the resistivity and mix the two spins' currents, the more so the nearer the ordering temperature is, which isn't calculated here. PBEsol treats the f electrons of Gd as ordinary band electrons, which is wrong where they are nearly localised.", "These numbers are for spins that are held in order, which can itself make directions differ. If the real crystal orders only below 300 K, or not at all, then at 300 K its current isn't polarised, and any disordered moments may scatter more than the phonons do.", "It's in PBEsol since we don't run r²SCAN's linear response on magnets.", "The remaining notes are on the crystal's structure and ground state.", "r²SCAN can give a metal moments that are too large, or that the real one lacks, and can choose the wrong order."], "caution": "Some of these results are doubtful; see the notes after them.", "values": {"resistivity_300K_microohm_cm": null}, "structure": {"cell": {"a": 4.859, "c": 3.917}, "sites": [["Gd", "1a", 0, 0, 0], ["Ni", "2c", "1/3", "2/3", 0], ["Ni", "3g", 0.5, 0, 0.5]], "relaxed_in": "r²SCAN", "starting_structure": "a measured one from the Crystallography Open Database"}, "measured": ["The measured Curie temperature of its Gd atoms is about 32 K, by electrical resistivity, on a polycrystal (Bajorek and Chełkowska, Molecular Physics Reports, 2004)."], "ground_state": {"method": "r²SCAN", "program": "dft", "energy_above_hull_meV_per_atom": 0, "magnetic_order": "ferrimagnetic"}, "notes_on_the_results": {"notes": ["No value is given. Its Fermi surface has features that are too fine for the mesh. There were 3 runs, in which the phonons' mesh, the k-points and the Fermi surface's mesh stood for supercells of the following widths. At 12, 35 and 86 Å, the Fermi surface wasn't well resolved. At 12, 35 and 117 Å, the same happened. At 12, 35 and 156 Å, the same happened. No larger mesh was tried, by our limits on a calculation's memory and time.", "The run's numbers follow all the same. They may be far off.", "The DFT code relaxed the crystal again in PBEsol, starting from the ground state's magnetic order, where its volume is 1.7% smaller. The moments within its atoms' spheres are 10% below the ground state's, and its net moment is 5.56 μB per formula unit, against the ground state's 5.19. Linear response gave its harmonic phonons and their coupling to each spin's electrons, on a mesh that stands for a supercell 12 Å wide.", "With the spins held as they came out, the Boltzmann equation gives a perfect crystal 16.6 μΩ cm from phonons at 300 K, as the inverse of its mean conductivity. It is 18.5 in the plane of a and b, and 13.9 along c. The mean free path, weighted by the current, is 9.33 nm.", "Carriers, in PBEsol: those of the majority spin have a plasma energy of 2.71 eV and 0.54 states per eV per atom, with λ = 0.25 and λ_tr = 0.28. Those of the minority have a plasma energy of 2.62 eV and 0.38 states per eV per atom, with λ = 0.13 and λ_tr = 0.14. λ_tr counts each collision by how much it turns the current.", "By Ziman's formula, each spin's conductivity goes as its plasma energy squared over λ_tr. If only phonons scatter, and no collision flips a spin, the current's spin polarisation is then −30%.", "By Drude's formula, the resistivity is scaled from the plasma energies on the Fermi surface's mesh to the converged ones. On half as many points along each axis of that mesh, it differs by up to 2%. For a spin that carries much of the current, the density of states on the mesh for the Fermi surface is 44% below the converged one, so λ is probably about as much too low. These numbers are from the run at 12, 35 and 156 Å. The phonons were calculated directly at none of the wavevectors that would double the primitive cell, so an instability there could be missed."], "on_the_method": {"known_error": "It leaves out magnons and disorder of the spins, and in our tests it gave 0.24 to 0.79 times the measured resistivities of seven magnets that are ordered at 300 K, and Fe's current a polarisation of 21%, against 77% measured in a film (arXiv:2412.20531), but no crystal in those tests has f electrons among its bands. Those runs had passed the checks that this one failed."}}, "run_times": {"this_property": ["PBEsol single point, 2 runs (6 atoms, spin-polarised): 7 s (1,300 k-points) and 10 s (150 k-points) on 4 vCPUs.", "PBEsol relaxation (6 atoms, 640 k-points, spin-polarised, 8 steps): 10 s on 4 vCPUs (AMD EPYC).", "PBEsol DFPT electron–phonon coupling with its ground state and Boltzmann resistivity, 3 runs (6 atoms, 9×9×9 k-mesh, 3×3×3 q-mesh, spin-polarised): from 44 min (22×22×22 fine k- and q-mesh) to 3.4 h (40×40×40 fine k- and q-mesh) on 60 vCPUs (Intel Xeon), summing to 5.2 h.", "Together these used 310 vCPU-hours."]}}